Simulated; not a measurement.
{"material": "amorphous Ge₃₉Sb₂₂Te₃₉", "family": "selector and phase-change alloys", "design": {"base": "Ge", "second": "Te", "second_percent": 39, "third": "Sb", "third_percent": 22, "fourth": null, "fourth_percent": 0}, "nominal_atomic_percent": {"Ge": 39.0, "Sb": 22.0, "Te": 39.0}, "method": "One cell of this glass, which learned potentials quenched from the melt and DFT then relaxed. One cell's values scatter about the glass's. The melts were cooled under a load, which was chosen to bring six trial glasses near their measured densities. So fast a quench leaves more disorder than a real glass has, and the composition may really crystallise or unmix. The cells were relaxed in r²SCAN+rVV10 at one k-point, without spin, first by VASP and then more tightly by our DFT code, which moved this cell's atoms by up to 0.08 Å. The density, the neighbours, the spectrum and HSE06's levels are our DFT code's, of the cells as it left them. The moduli, the formation energy and any dielectric constant are VASP's, of the cells as VASP had left them. A cell counts as relaxed if no force is over 0.15 eV/Å. A learned potential proposes how the ions follow a strain or a field, and directions in which it slides are pinned. That can leave one cell's modulus a fifth too high. The moduli are Voigt's averages, an upper bound. Neighbours are counted within 0.4 Å of the sum of their covalent radii but not across four-membered rings, and their means are over the atoms. The mean bond length averages each kind of bond's median. The formation energy is from the elements' crystals and molecules, whose runs had their own cutoff and k-meshes, with no correction. The electrons' responses are plain r²SCAN's. The spectrum is our DFT code's, of independent electrons on a 2×2×2 mesh, with the empty bands raised by HSE06's shift. Tauc's line is fitted where α is 100,000 to 400,000 per cm. The index is at 1550 nm, from that spectrum alone. The index leaves out the defects' absorption, below the Tauc gap or under 0.25 eV in r²SCAN. A nearly gapless cell's index can be a fifth from the others'. In plain r²SCAN this cell's gap is 0.30 eV at Γ, but 0.14 eV on the spectrum's mesh, so a gap at Γ overstates its band gap.", "check_against_measurements": {"summary": "Against measurements on chalcogenide films and glasses, this method's mean error, and its root-mean-square error in a change, were: density 3% low and 4% (32 cases, and 1 with no value); Young's modulus 14% low and 20% (32 cases); index 7% high and 11% (18 cases); dielectric constant κ 4% high and 24% (8 cases, and 2 with no value); Tauc gap 22% low and 29% (27 cases). Over amorphous materials of all sorts, they were 1% high and 2% for 50 bond lengths, and 1% high and 13% for 53 coordination numbers. Between like materials the Tauc gap did no better than predicting no change. There were too few cases to judge dielectric constant κ. No formation energy or thermal conductivity was compared. The check didn't have our DFT code's relaxation, spectra and levels, so the errors with those are untested.", "properties": {"density": {"bar": "met", "least_change_taken_as_resolved": "10%"}, "Young's modulus": {"bar": "missed, with an error in a change of 20%, against a bar of 13% and 44% for predicting no change", "least_change_taken_as_resolved": "22%"}, "refractive index": {"bar": "missed, with an error in a change of 11%, against a bar of 3.5% and 22% for predicting no change", "least_change_taken_as_resolved": "13%"}, "mean bond length": {"bar": "missed, with an error in a change of 2.7% among films, against a bar of 2% and 22% for predicting no change", "least_change_taken_as_resolved": "4%"}, "mean coordination number": {"bar": "missed, with an error in a change of 13% (15% among films), against a bar of 10% and 69% for predicting no change", "least_change_taken_as_resolved": "17%"}}, "failed": {"Tauc gap, between like materials": "an error in a change of 29%, against a bar of 9% and 24% for predicting no change"}}, "atoms_in_the_cell": {"Ge": 39, "Sb": 22, "Te": 39}, "density_g_per_cm3": 5.737, "youngs_modulus_gpa": null, "mean_coordination": 3.06, "mean_bond_length_angstrom": 2.689, "formation_energy_ev_per_atom": 0.071, "refractive_index": 5.059, "tauc_gap_ev": 0.422, "bulk_modulus_gpa": null, "shear_modulus_gpa": null, "hse06_gap_between_levels_at_gamma_ev": 0.456, "failures": ["It gave no response to a field. As VASP had left it, its gap in r²SCAN is under 0.25 eV, which is too narrow for a finite field."], "structure_from_the_learned_potential": {"cubic_cell_side_angstrom": 14.473, "positions_angstrom": {"Ge": [[5.627, 4.877, 5.17], [0.19, 9.159, 4.468], [4.526, 6.689, 13.753], [11.474, 3.064, 2.809], [4.274, 1.283, 5.764], [10.781, 14.065, 9.122], [4.175, 9.611, 3.537], [0.56, 1.85, 3.102], [13.667, 0.021, 2.11], [7.977, 5.585, 4.677], [9.743, 6.656, 0.834], [10.051, 2.91, 11.569], [11.661, 11.673, 6.365], [10.687, 0.298, 4.762], [9.911, 0.453, 11.263], [5.434, 9.656, 7.956], [1.683, 4.691, 10.558], [5.234, 2.703, 4.004], [9.824, 0.677, 0.459], [10.81, 8.12, 4.655], [12.351, 10.09, 4.552], [10.318, 2.995, 14.039], [8.361, 7.986, 4.078], [5.329, 9.151, 10.483], [6.12, 11.719, 13.934], [5.445, 13.506, 5.905], [14.404, 1.549, 9.526], [9.014, 12.226, 8.714], [9.02, 3.882, 3.089], [11.291, 0.639, 2.437], [4.324, 3.113, 1.72], [3.86, 2.508, 7.903], [7.778, 13.407, 6.885], [2.521, 9.976, 13.459], [1.706, 8.038, 11.899], [12.069, 1.485, 8.009], [7.531, 0.493, 1.394], [13.107, 8.611, 0.817], [2.02, 13.736, 7.831]], "Sb": [[2.877, 8.42, 7.742], [0.83, 12.152, 13.908], [7.283, 12.37, 1.883], [10.223, 2.462, 6.274], [9.736, 9.822, 7.706], [10.951, 13.411, 13.223], [13.526, 8.438, 8.678], [1.802, 1.794, 13.283], [4.462, 1.158, 10.166], [0.607, 12.184, 2.326], [5.796, 1.794, 14.293], [7.7, 1.634, 3.79], [8.854, 5.293, 7.179], [8.291, 4.421, 0.56], [7.478, 11.842, 10.883], [2.987, 14.121, 2.285], [9.128, 6.754, 10.888], [4.911, 12.363, 3.461], [1.692, 3.441, 1.239], [14.402, 11.967, 7.908], [1.87, 6.141, 3.337], [1.21, 8.705, 2.061]], "Te": [[13.394, 10.322, 13.091], [11.257, 9.502, 10.026], [5.487, 4.572, 7.792], [1.85, 0.52, 5.089], [0.055, 6.761, 5.448], [3.997, 6.97, 5.066], [11.535, 3.795, 9.633], [5.122, 5.632, 1.727], [9.24, 11.171, 12.981], [1.942, 14.358, 10.479], [4.382, 12.413, 8.06], [3.975, 3.428, 11.745], [1.407, 3.502, 8.016], [2.137, 10.511, 5.651], [7.185, 8.329, 12.254], [14.0, 6.756, 10.844], [11.02, 7.084, 13.121], [7.561, 7.707, 8.207], [4.734, 9.432, 0.475], [1.224, 10.112, 9.691], [13.013, 13.089, 10.205], [13.379, 3.296, 4.583], [14.237, 3.135, 11.795], [4.175, 13.903, 14.022], [13.017, 13.933, 5.729], [13.787, 0.36, 13.986], [7.799, 4.184, 11.277], [12.074, 10.801, 2.071], [3.909, 11.154, 11.512], [12.562, 3.864, 0.573], [3.716, 7.01, 10.38], [7.367, 0.077, 11.578], [8.036, 1.399, 7.719], [6.68, 9.786, 5.019], [8.203, 8.603, 1.574], [1.819, 6.223, 13.847], [9.322, 12.562, 4.909], [11.34, 6.466, 6.653], [11.639, 6.567, 2.715]]}}, "structure_relaxed_by_dft": {"cubic_cell_side_angstrom": 14.479, "positions_angstrom": {"Ge": [[5.698, 5.025, 5.057], [0.21, 9.029, 4.563], [4.505, 6.106, 13.66], [11.566, 3.092, 2.842], [4.357, 1.278, 5.711], [10.839, 14.195, 9.106], [3.625, 9.297, 2.739], [0.524, 1.751, 3.203], [13.707, 14.349, 2.167], [8.101, 5.617, 4.72], [9.822, 6.802, 0.976], [10.158, 3.089, 11.567], [11.627, 11.625, 6.386], [10.697, 0.261, 4.746], [10.022, 0.641, 11.236], [5.207, 10.037, 7.944], [1.608, 4.638, 10.576], [5.314, 2.759, 4.003], [9.878, 0.794, 0.51], [10.945, 8.022, 4.734], [12.392, 10.027, 4.6], [10.346, 3.106, 14.062], [8.513, 8.026, 4.265], [5.219, 9.15, 10.387], [6.24, 11.641, 14.223], [5.457, 13.489, 5.834], [0.014, 1.258, 9.421], [9.024, 12.368, 8.734], [9.12, 3.934, 3.133], [11.367, 0.65, 2.45], [4.293, 2.829, 1.745], [3.8, 2.509, 7.811], [7.758, 13.431, 6.869], [2.449, 9.762, 13.475], [1.681, 7.834, 11.938], [12.138, 1.591, 8.0], [7.574, 0.589, 1.432], [12.953, 8.71, 0.553], [1.854, 13.999, 8.012]], "Sb": [[2.773, 8.735, 7.656], [0.864, 12.115, 13.885], [7.369, 12.489, 2.024], [10.269, 2.433, 6.244], [9.645, 9.913, 7.764], [10.878, 13.535, 13.242], [13.316, 8.527, 8.839], [1.784, 1.732, 13.41], [4.392, 1.108, 10.075], [0.697, 12.048, 2.291], [5.894, 1.836, 14.267], [7.765, 1.711, 3.817], [8.911, 5.212, 7.233], [8.366, 4.578, 0.629], [7.258, 12.277, 10.726], [3.138, 13.909, 2.145], [9.001, 6.866, 10.7], [4.93, 12.033, 3.519], [1.694, 3.343, 1.389], [0.021, 11.985, 7.83], [2.154, 5.922, 3.791], [1.145, 8.183, 2.186]], "Te": [[13.225, 10.544, 13.017], [11.107, 9.734, 10.184], [5.308, 4.681, 7.669], [2.08, 0.237, 4.793], [0.311, 6.792, 5.898], [4.399, 7.474, 4.852], [11.724, 3.93, 9.649], [4.844, 5.425, 1.769], [8.798, 11.574, 13.001], [1.984, 14.171, 10.721], [4.28, 12.638, 8.062], [3.904, 3.365, 11.637], [1.376, 3.443, 7.977], [1.982, 10.709, 5.633], [7.157, 8.466, 12.101], [13.896, 6.778, 10.941], [10.92, 7.716, 13.339], [7.602, 7.613, 8.283], [4.597, 8.718, 0.231], [1.106, 10.137, 9.741], [12.991, 13.104, 10.167], [13.438, 3.279, 4.694], [14.228, 2.896, 11.718], [4.679, 13.817, 13.672], [13.028, 13.881, 5.758], [13.776, 0.265, 14.04], [7.827, 4.253, 11.15], [12.014, 10.804, 2.126], [3.825, 11.022, 11.61], [12.603, 3.934, 0.564], [3.636, 7.006, 10.285], [7.442, 0.539, 11.33], [7.967, 1.466, 7.587], [7.059, 9.802, 5.466], [8.174, 8.63, 1.797], [1.791, 5.864, 13.691], [9.363, 12.511, 4.906], [11.401, 6.43, 6.813], [11.788, 6.557, 2.752]]}}, "structure_as_vasp_had_left_it": {"cubic_cell_side_angstrom": 14.493, "positions_angstrom": {"Ge": [[5.707, 5.026, 5.076], [0.214, 9.04, 4.566], [4.496, 6.12, 13.67], [11.569, 3.085, 2.855], [4.357, 1.28, 5.719], [10.841, 14.183, 9.104], [3.662, 9.304, 2.753], [0.517, 1.763, 3.206], [13.718, 14.366, 2.17], [8.113, 5.621, 4.739], [9.833, 6.802, 0.98], [10.192, 3.097, 11.567], [11.637, 11.634, 6.409], [10.678, 0.256, 4.741], [10.041, 0.644, 11.236], [5.222, 10.035, 7.947], [1.616, 4.649, 10.583], [5.315, 2.765, 4.009], [9.889, 0.792, 0.499], [10.959, 8.037, 4.748], [12.41, 10.046, 4.612], [10.363, 3.108, 14.07], [8.524, 8.032, 4.27], [5.232, 9.16, 10.402], [6.241, 11.646, 14.225], [5.458, 13.499, 5.833], [14.48, 1.285, 9.488], [9.016, 12.36, 8.745], [9.127, 3.935, 3.144], [11.37, 0.64, 2.448], [4.293, 2.839, 1.748], [3.811, 2.507, 7.828], [7.76, 13.431, 6.875], [2.444, 9.784, 13.478], [1.659, 7.854, 11.937], [12.162, 1.527, 7.959], [7.581, 0.589, 1.422], [12.98, 8.711, 0.574], [1.887, 14.006, 7.994]], "Sb": [[2.773, 8.729, 7.672], [0.856, 12.134, 13.886], [7.37, 12.497, 2.023], [10.271, 2.434, 6.252], [9.631, 9.899, 7.767], [10.897, 13.542, 13.245], [13.32, 8.554, 8.817], [1.786, 1.747, 13.433], [4.406, 1.107, 10.1], [0.694, 12.059, 2.286], [5.897, 1.846, 14.273], [7.77, 1.703, 3.82], [8.93, 5.205, 7.257], [8.369, 4.574, 0.629], [7.25, 12.29, 10.746], [3.128, 13.934, 2.127], [9.042, 6.891, 10.727], [4.916, 12.05, 3.506], [1.69, 3.374, 1.397], [0.029, 12.002, 7.82], [2.157, 5.929, 3.776], [1.16, 8.217, 2.18]], "Te": [[13.231, 10.541, 13.032], [11.107, 9.742, 10.194], [5.324, 4.682, 7.691], [2.078, 0.239, 4.791], [0.311, 6.8, 5.901], [4.406, 7.468, 4.879], [11.757, 3.924, 9.639], [4.849, 5.443, 1.774], [8.812, 11.577, 13.01], [1.966, 14.21, 10.717], [4.3, 12.648, 8.08], [3.917, 3.378, 11.655], [1.378, 3.431, 7.99], [1.994, 10.717, 5.638], [7.164, 8.463, 12.129], [13.904, 6.771, 10.899], [10.951, 7.693, 13.352], [7.614, 7.621, 8.304], [4.604, 8.747, 0.219], [1.106, 10.151, 9.746], [13.0, 13.098, 10.172], [13.438, 3.279, 4.713], [14.237, 2.93, 11.759], [4.672, 13.832, 13.682], [13.029, 13.901, 5.763], [13.784, 0.281, 14.055], [7.858, 4.265, 11.158], [12.028, 10.817, 2.13], [3.822, 11.044, 11.608], [12.614, 3.943, 0.583], [3.635, 7.018, 10.298], [7.455, 0.546, 11.349], [7.965, 1.457, 7.596], [7.058, 9.81, 5.467], [8.185, 8.638, 1.797], [1.777, 5.883, 13.702], [9.366, 12.504, 4.909], [11.421, 6.437, 6.829], [11.801, 6.563, 2.766]]}}, "notes_on_the_results": {"why_null": "Values of youngs_modulus_gpa, bulk_modulus_gpa and shear_modulus_gpa that aren't known to be sound are left out."}, "run_times": ["melt and quench on a learned NEP in LAMMPS, and an anneal on PET-MAD-S 1.6, 6 runs (100 atoms): 724 to 1,185 s each on 4 vCPUs (AMD EPYC, Intel Xeon).", "r²SCAN+rVV10 relaxation in our DFT code, 6 runs (100 atoms): 45 to 74 s each on 8 vCPUs (AMD EPYC).", "r²SCAN optical spectrum and HSE06 levels in our DFT code, 6 runs (100 atoms): 112 to 141 s each on 16 vCPUs (AMD EPYC)."]}